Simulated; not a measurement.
{"formula": "HgZnTe2", "space_group": "Pmn2_1", "property": "relaxed structure and formation energy", "method": {"name": "r²SCAN+rVV10", "program": "dft"}, "notes": ["A learned potential took the relaxation's first steps, and DFT finished it. No distortion of lower symmetry was looked for, except any that an order of spins or orbitals brings, so the crystal may be unstable against one.", "The values with spin–orbit coupling rest on a further run, with no atom moved. All the others leave it out.", "The hull is built from a list of measured and predicted phases of these elements, in the same method. Most of those were relaxed by a learned potential and then loosely by DFT, which in a few left the potential's cell as it was.", "A label such as Te1 counts that element's sites, in the structure's order.", "The formation energy is relative to solid Hg, hcp Zn and trigonal Te.", "Its two gaps alone don't show whether spin–orbit coupling has inverted the bands.", "With spin–orbit coupling a gap in r²SCAN+rVV10 is usually too narrow, unless the bands are inverted, so it needn't be nearer the real one than the gap without."], "caution": "Some of these results are doubtful; see the notes after them.", "structure": {"cell": {"a": 4.429, "b": 7.731, "c": 7.295}, "sites": [["Hg", "2a", 0, 0.0959, 0], ["Zn", "2a", 0, 0.421, 0.4995], ["Te", "2a", 0, 0.0993, 0.6144], ["Te", "2a", 0, 0.4362, 0.1357]], "relaxed_in": "r²SCAN+rVV10", "before_relaxation": {"source": "a calculated one from the Alexandria database", "space_group": "Pmn2_1", "cell": {"a": 4.509, "b": 7.868, "c": 7.423}, "sites": [["Hg", "2a", 0, 0.0942, 0], ["Zn", "2a", 0, 0.4213, 0.4993], ["Te", "2a", 0, 0.0999, 0.6148], ["Te", "2a", 0, 0.4352, 0.1348]]}}, "values": {"formation_energy_eV_per_atom": -0.329, "energy_above_hull_meV_per_atom": 18, "cohesive_energy_eV_per_atom": 2.19, "band_gap_eV": 0.48, "gap_is_direct": true, "least_direct_gap_eV": 0.48, "density_g_per_cm3": 6.93, "volume_Å3_per_atom": 31.22, "magnetic_order": "none", "formation_energy_with_spin_orbit_eV_per_atom": -0.334, "band_gap_with_spin_orbit_eV": 0.3, "least_direct_gap_with_spin_orbit_eV": 0.3, "dimensions_of_bonding": 3, "is_polar": true, "nearest_neighbours_Å": {"Zn–Te": 2.62, "Hg–Te": 2.81}, "neighbours": {"Hg": "4 Te at 2.81 Å [HgTe₄ tetrahedron, angles 104 to 113°]", "Zn": "4 Te (1 at 2.62, 1 at 2.66 and 2 at 2.67 Å) [ZnTe₄ tetrahedron, angles 106 to 112°]", "Te1": "1 Zn at 2.62 Å and 3 Hg at 2.81 Å", "Te2": "3 Zn (1 at 2.66 and 2 at 2.67 Å) and 1 Hg at 2.81 Å"}, "lowest_mixture_of_other_formulas": [{"formula": "HgTe", "space_group": "F-43m", "share_of_atoms": 0.5, "formation_energy_eV_per_atom": -0.161, "structure_is_from": "the Materials Project"}, {"formula": "ZnTe", "space_group": "F-43m", "share_of_atoms": 0.5, "formation_energy_eV_per_atom": -0.534, "structure_is_from": "the Materials Project"}], "energy_above_that_mixture_meV_per_atom": 18}, "notes_on_the_results": {"notes": ["With a gap as narrow as this crystal's, r²SCAN+rVV10 can put the wrong valley lowest, as it does in Ge.", "Through its 4 Te, Hg shares corners with 6 Hg (Hg–Te–Hg 104 to 107°) and 6 Zn. Through its 4 Te, Zn shares corners with 6 Hg and 6 Zn (Zn–Te–Zn 112 to 113°).", "Another structure of this formula, one built by analogy in space group I-42d, lies 16 meV per atom below the crystal. That structure has a formation energy of −0.345 eV per atom and 31.2 Å³ per atom, and is listed with 8 atoms in its primitive cell. On its own mesh of k-points, that structure's gap is 0.6 eV in r²SCAN+rVV10 (a full calculation, which looks between those k-points, may find it up to 1 eV narrower, or closed).", "No moments survive from a start with parallel spins.", "The band gap is direct, at Γ.", "In r²SCAN+rVV10, a gap as narrow as this crystal's is often half the real one, or less."], "on_the_method": {"known_error": "On compounds with a large volume per atom in our tests, it missed measured formation enthalpies by 0.06 eV per atom and volumes by 1.7% on average. Its competing phases and elements may have used any of our builds. Put on one zero, their energies agreed within 0.13 meV per atom in nine of ten, but about one magnetic run in fifty ended in another state."}}, "run_times": {"relaxation_and_ground_state": ["The learned potential PET-MAD, first guess at the structure, which DFT may not use (8 atoms): 9 s on 4 vCPUs (Intel Xeon).", "r²SCAN+rVV10 single point, 4 runs (8 atoms): from 8 s (54 k-points) to 21 s (192 k-points) on 4 vCPUs (AMD EPYC), summing to 65 s.", "r²SCAN+rVV10 relaxation (8 atoms, 72 k-points, 5 steps): 34 s on 4 vCPUs (AMD EPYC).", "r²SCAN+rVV10 single point with band energies (8 atoms, 90 k-points, bands at 120 k-points): 14 s on 16 vCPUs (AMD EPYC).", "r²SCAN+rVV10 single point with band energies (8 atoms, 90 k-points, bands at 4 k-points): 17 s on 4 vCPUs (AMD EPYC).", "r²SCAN+rVV10+SOC single point with band energies, 2 runs (8 atoms, 54 k-points): 12 s (bands at 12 k-points) and 16 s (with a search for the band edges over many further k-points) on 16 vCPUs (AMD EPYC).", "Together these used 20 vCPU-minutes."]}}